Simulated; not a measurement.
{"formula": "LaHPo", "space_group": "P-6m2", "property": "point defect", "of": {"defect": "V on La's site"}, "method": {"name": "r²SCAN supercell at one k-point, searched from several starting structures in PBEsol, corrected for its size, and set against HSE06's band edges", "program": "VASP 6.6.1, with our DFT code for the band edges and the permittivity, and pydefect 0.10.1 for the correction", "known_error": "Twenty-nine levels of Ti to Cu, nearly all in tetrahedral semiconductors, were 0.2 eV from measured ones on average, but both in gaps of over 3.5 eV were 0.8 too high; formation energies were 0.5 eV off for Schottky and Frenkel pairs, nearly all in halides, and a like calculation of neutral oxygen vacancies was 0.8 eV off."}, "notes": ["Charges from +3 to −2 were calculated, in a supercell of 48 atoms whose images lie 11.4 Å apart. There, at one mean-value k-point, away from Γ, VASP relaxed 32 defect structures with PBEsol, and then, with r²SCAN, the best at each charge that the defect held. A relaxation stops, often at its first step in the second functional, once it is predicted to gain under 4 meV more in the first or 8 meV in the second, and that gain is counted. One that runs out of steps may have up to 50 meV left. The size correction (after Kumagai and Oba) uses a static permittivity of 14.4 to 16.9 by axis.", "H₂ is taken as no richer than at 1000 K and 1 bar, and all else is at 0 K.", "The remaining notes are on the crystal's structure and ground state.", "Nearly all the compounds of Po from which the hull is built are copies of like elements' compounds, so a missing competing phase is likelier than usual.", "Without spin–orbit coupling, the gap in r²SCAN of a compound of Pb, Bi or Po can be far wider than the real one, as it is in PbTe and Bi₂Te₃.", "With spin–orbit coupling a gap in r²SCAN is usually too narrow, so it needn't be nearer the real one than the gap without."], "caution": "Some of these results are doubtful; see the notes after them.", "structure": {"cell": {"a": 4.294, "c": 4.568}, "sites": [["La", "1a", 0, 0, 0], ["H", "1c", "1/3", "2/3", 0], ["Po", "1f", "2/3", "1/3", 0.5]], "relaxed_in": "r²SCAN", "starting_structure": "a guess, made by putting other elements into another crystal's structure, with its cell estimated from like compounds, by learned potentials and a fit to DFT's volumes"}, "values": {"host_band_gap_eV": 2.23, "stable_charges": [1, -1], "transition_levels": [{"charges": "+1/-1", "above_valence_band_eV": 1.47, "below_conduction_band_eV": 0.76}], "formation_energy_with_fermi_level_at_valence_band_top_eV": {"+3": 2.42, "+2": 2.0, "+1": 1.76, "0": 3.41, "-1": 4.7, "-2": 7.09}, "formation_energy_with_fermi_level_in_mid_gap_eV": 2.88, "growth_for_these_energies": {"favours_the_defect": "most", "chemical_potentials_from_elements_at_0_K_eV": {"V": 0.0, "La": -1.67}, "in_equilibrium_with": ["H₂ gas at 1000 K and 1 bar", "elemental V", "solid La₂Po₃ (structure by analogy)"]}, "unpaired_electrons": {"+1": 3, "-1": 3}, "capture_of_a_carrier": {"charge_before": -1, "captures": "hole", "zero_phonon_line_eV": 1.29, "relaxation_energy_eV": 0.4, "mean_phonon_energy_meV": 61, "huang_rhys_factor": null, "classical_barrier_to_nonradiative_capture_eV": 0.49, "emission_peak_if_radiative_eV": 0.89, "emission_width_at_300_K_eV": 0.4}}, "ground_state": {"method": "r²SCAN", "program": "our DFT code", "energy_above_hull_meV_per_atom": 0, "magnetic_order": "none"}, "notes_on_the_results": {"notes": ["Aligned by the mean electrostatic potential, HSE06's valence-band top lies 0.19 eV below r²SCAN's, and its conduction-band bottom 0.09 eV above r²SCAN's, whose gap is 1.95 eV with the supercell's settings. These values leave out spin–orbit coupling, which narrows the ground state's gap by 0.59 eV. Unless it is said below, a deep level stays put while those edges move, so its depth changes by that edge's shift.", "The level (+1/−1) takes more than one electron at once (negative U), and there the charge 0 lies 0.18 eV higher.", "At a charge of +1, with three unpaired electrons and 95% of the atoms' spin on one V, it has 3 H at 1.78 to 1.88 Å and 4 Po at 2.99 Å, where La had 3 H at 2.48 Å and 6 Po at 3.37 Å (of which 2 Po are now 4.39 Å away), and lies 1.2 Å off the site, and 2 H atoms have moved 2.2 Å towards the defect's site, and two H have formed a bond of 0.83 Å. At a charge of −1, with three unpaired electrons and 96% of the atoms' spin on one V, it has 2 H at 1.94 Å and 2 Po at 2.85 Å, where La had 3 H at 2.48 Å and 6 Po at 3.37 Å (of which 1 H is now 3.72 Å away and 4 Po are now 3.70 to 3.74 Å away), and lies 0.9 Å off the site.", "At a charge of +2 it or the atoms near it can rearrange, but the best such structure that was found misses being stable by 0.24 eV where it comes nearest: it has 3 H at 1.71 Å and 6 Po at 3.18 Å, where La had 3 H at 2.48 Å and 6 Po at 3.37 Å, and 3 H atoms have moved 0.8 Å towards the defect's site.", "At a charge of −1 the defect can capture a hole from the valence-band top, which frees 1.29 eV. The atoms then move, by 7.8 amu^½ Å in mass-weighted distance, and give 0.40 eV to phonons, so the emission peaks at 0.89 eV. Of that relaxation, 0.06 eV is the correction for the cell's size, mostly for the ions' polarisation beyond it. The motion and its forces are only those within the cell. By the forces that set off that motion, the phonons' mean energy is 61 meV, and so the Huang–Rhys factor is 6.6. That makes the band 0.37 eV wide at half its height in the cold, and 0.40 eV at 300 K. The two states' parabolas cross 0.49 eV up, which is the classical barrier to capture without light. Any error in HSE06's gap passes into these energies. This capture is at the level (0/−1), 1.29 eV above the valence-band top and 0.95 eV below the conduction-band bottom. That isn't among the levels above, since the state at a charge of 0 misses being stable by 0.18 eV where it comes nearest. In that state, with two unpaired electrons and 92% of the atoms' spin on one V, it has 3 H at 1.87 Å and 3 Po at 2.96 to 3.01 Å, where La had 3 H at 2.48 Å and 6 Po at 3.37 Å (of which 3 Po are now 3.76 to 3.78 Å away), and lies 0.5 Å off the site, and 3 H atoms have moved 0.6 to 0.7 Å towards the defect's site. Stiff modes rule the phonons' mean energy, and far softer ones the atoms' motion, so that Huang–Rhys factor can't be trusted. This isn't the light of a transition within V's own d or f shells, which wasn't calculated. In our tests in GaN, this method's emission peaks were 0.15 to 0.9 eV too low.", "Where V has a partly filled d or f shell, its levels are less sure, since r²SCAN misplaces such a shell. Much of the conduction-band bottom lies on La, whose 4f levels r²SCAN misplaces, so the defect's levels are less sure than usual.", "At a charge of +3, where it isn't stable, the last carriers may be the band's own, which only so small a cell holds near the defect. Only the nearest neighbours are listed, so longer bonds may be left out."]}, "run_times": {"this_property": ["Our DFT code, r²SCAN single point (3 atoms, 135 k-points): 2 s on 4 vCPUs (Intel Xeon).", "Our DFT code, HSE06 single point with band energies (3 atoms, 135 k-points, bands at 4 k-points): 14 s on 16 vCPUs (AMD EPYC).", "Our DFT code, r²SCAN single point with band energies (3 atoms, 7×7×7 k-mesh, bands at 4 k-points): 3 s on 4 vCPUs (AMD EPYC).", "Our DFT code, r²SCAN DFPT Γ-point phonons, permittivity and Born charges with their ground state (3 atoms, 294 k-points, 384-point k-mesh for the field's response in a reduced basis, 1,440-point k-mesh for the sum of the electric susceptibility): 73 s on 4 vCPUs (AMD EPYC).", "pydefect, finite-size charge corrections, 32 runs: 2 to 4 s each on 4 vCPUs, summing to 79 s.", "Its runs, timed or not, include those on the perfect crystal, and any on an element, but not those behind its hull of competing phases."]}}